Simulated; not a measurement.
{"formula": "InTaO4", "space_group": "P2/c", "property": "an insulator's gap by self-consistent GW, with excitons in the screening", "method": {"name": "QSGW with the vertex, starting from the crystal as relaxed in r²SCAN", "program": "VASP 6.6.1; our DFT code", "as_run": ["QSGW with the vertex, by VASP on top of our DFT code's G₀W₀, on the structure that r²SCAN relaxed in our DFT code, without spin–orbit coupling or phonons. Starting from HSE06, the levels and orbitals are iterated in both G and the screening, first plainly and then with the attraction between electrons and holes in the screening."], "by_quantity": ["band gap, least direct gap: QSGW with the vertex"], "in_general": "Quasiparticle self-consistent GW, with a vertex that adds the attraction between electrons and holes to its screening, and so removes most of plain QSGW's excess. A like method missed measured gaps by 0.3 eV on average over 101 crystals (Großmann and colleagues, 2025). Spin–orbit coupling and phonons, which both narrow gaps, are left out. Our DFT code calculates the first step and VASP the further cycles. Our own scripts extrapolate the first step in plane waves and k-points, add the cycles' change, corrected for their coarse mesh, and interpolate onto denser bands.", "caveats": ["The vertex's step is from 12 k-points, with 42 filled bands and 19 empty ones. The numerical error is about ±0.33 eV, its largest part from the vertex's bands and cycles."]}, "notes": ["QSGW with the vertex, by VASP on top of our DFT code's G₀W₀, on the structure that r²SCAN relaxed in our DFT code, without spin–orbit coupling or phonons. Starting from HSE06, the levels and orbitals are iterated in both G and the screening, first plainly and then with the attraction between electrons and holes in the screening.", "The attraction between electrons and holes makes the electrons screen more strongly, and that is what narrows the gap."], "structure": {"cell": {"a": 4.843, "b": 5.799, "c": 5.168, "beta": 91.31}, "sites": [["In", "2e", 0, 0.1772, 0.25], ["Ta", "2f", 0.5, 0.6733, 0.25], ["O", "4g", 0.2404, 0.1202, 0.5994], ["O", "4g", 0.2856, 0.3969, 0.0633]], "relaxed_in": "r²SCAN", "starting_structure": "a measured one from the Crystallography Open Database"}, "values": {"band_gap_by_QSGW_with_the_vertex_in_eV": 6.52, "least_direct_gap_by_QSGW_with_the_vertex_in_eV": 6.72}, "notes_on_the_results": {"notes": ["Band gap by QSGW with the vertex: 6.52 eV, indirect, from a point near k = (0.33, 0, −0.26) to a point near k = (0.13, 0, 0.45). The least direct gap is 6.72 eV, at a point near k = (0.09, 0, 0.4). Here k is in the reciprocal axes of the conventional cell.", "Between the two edge states HSE06 gives a gap of 5.33 eV, one step of GW from it gives 6.13, QSGW gives 6.90 and QSGW with the vertex gives 6.52.", "Spin–orbit coupling changes r²SCAN's gap by under 0.02 eV, which isn't included."], "on_the_method": {"uncertainty_of_the_calculation": {"band gap": "0.33 eV"}}}, "run_times": {"this_calculation": ["Our DFT code, G₀W₀@HSE06 quasiparticle energies with their ground state (12 atoms, 16 k-points, 379 bands, 100 eV screening cutoff): 10 min on 4 vCPUs (Intel Xeon).", "Our DFT code, G₀W₀@HSE06 quasiparticle energies with their ground state (12 atoms, 32 k-points, 379 bands, 100 eV screening cutoff): 6.4 min on 16 vCPUs (AMD EPYC).", "Our DFT code, G₀W₀@r²SCAN quasiparticle energies with their ground state, 3 runs (12 atoms, 4 k-points): from 18 s (379 bands, 100 eV screening cutoff) to 5.7 min (770 bands, 165 eV screening cutoff) on 4 vCPUs, summing to 8.7 min.", "Our DFT code, G₀W₀@r²SCAN quasiparticle energies with their ground state (12 atoms, 4 k-points, 1,453 bands, 260 eV screening cutoff): 3.6 min on 16 vCPUs (AMD EPYC).", "Our DFT code, r²SCAN single point with band energies, 3 runs (12 atoms, 72 k-points): from 5 s (bands at 9 k-points) to 11 s (bands at 5 k-points) on 4 vCPUs, summing to 21 s.", "Our DFT code, r²SCAN+SOC single point with band energies (12 atoms, 72 k-points, with a search for the band edges over many further k-points): 1.9 min on 16 vCPUs (AMD EPYC)."]}}